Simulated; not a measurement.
{"formula": "SbAsO3", "space_group": "P2_1/c", "property": "point defect", "of": {"defect": "interstitial O"}, "method": {"name": "HSE06 supercell at one k-point, with the atoms held where r²SCAN+rVV10 left them after a search in PBEsol, and corrected for its size", "program": "VASP 6.6.1, with our DFT code for the band gap and the permittivities, and pydefect 0.10.1 for the correction", "known_error": "This sort of defect wasn't checked systematically, but donors' levels deeper than 0.1 eV were 0.3 eV from measured ones on average, and anion vacancies' 0.5 eV."}, "notes": ["Charges from +2 to −2 were calculated, in a supercell of 80 atoms whose images lie 10.2 Å apart. There, at one mean-value k-point, away from Γ, VASP relaxed 18 defect structures with PBEsol, and then, with r²SCAN+rVV10, the best at each charge that the defect held. A relaxation stops, often at its first step in the second functional, once it is predicted to gain under 4 meV more in the first or 8 meV in the second, and that gain is counted. One that runs out of steps may have up to 50 meV left. The size correction (after Kumagai and Oba) uses a static permittivity of 7.3 to 11.3 by axis.", "Only its likeliest places were calculated, so a lower one may have been missed. Only the nearest neighbours are listed, so longer bonds may be left out.", "The remaining notes are on the crystal's structure and ground state.", "The gap in r²SCAN+rVV10 is typically 20 to 30% too narrow, by our tests."], "caution": "Some of these results are doubtful; see the notes after them.", "structure": {"cell": {"a": 4.553, "b": 13, "c": 6.735, "beta": 127.26}, "sites": [["Sb", "4e", 0.1846, 0.1444, 0.1772], ["As", "4e", 0.2801, 0.094, 0.7442], ["O", "4e", 0.0162, 0.5935, 0.6658], ["O", "4e", 0.1369, 0.2102, 0.5687], ["O", "4e", 0.3452, 0.6396, 0.4526]], "relaxed_in": "r²SCAN+rVV10", "starting_structure": "a measured one from the Crystallography Open Database"}, "values": {"host_band_gap_eV": 4.5, "stable_charges": [2, 0, -2], "further_charges_may_be_stable": true, "transition_levels": [{"charges": "+2/0", "above_valence_band_eV": 0.6, "below_conduction_band_eV": 3.89}, {"charges": "0/-2", "above_valence_band_eV": 2.92, "below_conduction_band_eV": 1.58}]}, "ground_state": {"method": "r²SCAN+rVV10", "program": "our DFT code", "energy_above_hull_meV_per_atom": 0, "magnetic_order": "none"}, "notes_on_the_results": {"notes": ["VASP then ran HSE06 on six of the defect's structures and on the perfect cell, with the atoms held. Those are the states that were stable in r²SCAN or might become so, and the hybrid hasn't tested any other charge. The valence-band top is the perfect cell's highest level, moved by r²SCAN's step from its k-point to the true top, and the gap of 4.5 eV is HSE06's by our DFT code. These values leave out spin–orbit coupling, which narrows the ground state's gap by 0.03 eV.", "As the Fermi level rises through the gap, the defect's charge goes from +2 to 0, then −2. (+2/0) lies 0.60 eV above the valence-band top and 3.89 eV below the conduction-band bottom. It takes more than one electron at once, but there the charge +1 lies 0.08 eV higher, so near that a negative U isn't shown. (0/−2) lies 2.92 eV above the valence-band top and 1.58 eV below the conduction-band bottom. It takes more than one electron at once (negative U), and there the charge −1 lies 1.00 eV higher.", "Counting from the valence-band top, the study from r²SCAN+rVV10's energies, in the same gap, has (+2/+1) at 0.47 eV; (+1/0) at 0.56 eV; (0/−2) at 2.80 eV.", "At a charge of −2, it has 1 As at 1.79 Å and 1 Sb at 2.20 Å, and one O atom has moved 1.1 Å away from it. At a charge of 0, it has 1 As at 1.64 Å. At a charge of +2, it has 1 As at 1.75 Å and 1 Sb at 2.00 Å, and one Sb atom has moved 0.8 Å off its site.", "In the study in r²SCAN, the last hole at a charge of +2 is bound hardly more deeply, if at all, than one that traps itself in the perfect crystal, which gains 0.41 eV with its self-interaction avoided. So it may belong or pass to the host, and that charge may not be stable. HSE06 often makes so wide a gap too narrow, by a few tenths of an eV or, in the widest, by over 2 eV, so levels may lie further from one edge or both than is given, and one just inside the true gap may be missed."]}, "run_times": {"this_property": ["Our DFT code, r²SCAN single point (20 atoms, 30 k-points): 13 s on 4 vCPUs (AMD EPYC).", "Our DFT code, r²SCAN single point (20 atoms, 112 k-points): 9 s on 16 vCPUs (AMD EPYC).", "Our DFT code, r²SCAN single point with band energies, 2 runs (20 atoms, 30 k-points): 9 s (bands at 48 k-points) and 10 s (bands at 83 k-points) on 16 vCPUs (AMD EPYC).", "Our DFT code, r²SCAN single point with band energies, 2 runs (20 atoms): 17 s (30 k-points, bands at 20 k-points) and 18 s (72 k-points, bands at 4 k-points) on 4 vCPUs (AMD EPYC).", "Our DFT code, HSE06 single point with band energies (20 atoms, 16 k-points, bands at 3 k-points): 73 s on 16 vCPUs (AMD EPYC).", "Our DFT code, r²SCAN DFPT Γ-point phonons, permittivity and Born charges with their ground state (20 atoms, 30 k-points, further k-points of its own for the field's response): 62 s on 16 vCPUs (AMD EPYC).", "pydefect, finite-size charge corrections, 28 runs: 2 to 5 s each on 4 vCPUs, summing to 71 s.", "Its runs, timed or not, include those on the perfect crystal, and the semilocal search for the defect's structures."]}}